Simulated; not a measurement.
{"formula": "Ba2SrYO4", "space_group": "P2/m", "property": "optical response and colour of a metal", "method": {"name": "r²SCAN", "program": "dft", "known_error": "In our tests on 21 metals, its reflectance near 633 nm missed the measured one by 4 percentage points in the median, but by 19 to 28 in copper, TiN and AuAl₂, and in an earlier test by 38 in VN."}, "notes": ["The spectrum is that of independent particles, without local fields or spin–orbit coupling. The free electrons' damping isn't calculated, but taken as 0.1 eV. The transitions between bands are smeared by 0.1 eV, and their lifetimes, which would smooth peaks and dips, are left out.", "A reflectance is a flat surface's at normal incidence, and the colour is that of its mirror reflection in daylight. They and ε are means over polarisations. The film is free-standing and has that mean ε, and the sunlight is AM1.5G. The sphere is far smaller than the wavelength, and a value for a range is a mean over photon energy. The dip is the lowest clear local minimum from 390 to 750 nm, and its place is only rough.", "The lowest plasmon is taken as the first energy at which ε₁ rises through zero with an ε₂ under 2, or under 5 if that zero is sharp. The strongest peak of energy loss can lie far higher."], "structure": {"cell": {"a": 6.32, "b": 3.61, "c": 6.581, "beta": 108.51}, "sites": [["Ba", "1a", 0, 0, 0], ["Ba", "1e", 0.5, 0.5, 0], ["Sr", "1f", 0, 0.5, 0.5], ["Y", "1g", 0.5, 0, 0.5], ["O", "2m", 0.2634, 0, 0.708], ["O", "2n", 0.2866, 0.5, 0.2994]], "relaxed_in": "r²SCAN", "starting_structure": "a calculated one from the Alexandria database"}, "values": {"unscreened_plasma_energy_of_free_electrons_eV": 3.55, "least_unscreened_plasma_energy_over_polarisations_eV": 2.59, "polarisation_of_plasmon_and_onset": "in the direction in which the crystal conducts best", "lowest_plasmon_eV": 2.11, "interband_onset_eV": null, "width_of_clear_window_above_plasmon_eV": 2.8, "reflectance_percent": {"450 nm": 4, "550 nm": 7, "633 nm": 30, "650 nm": 33}, "permittivity_at_633_nm": {"ε1": 0.68, "ε2": 0.76}, "dip_in_reflectance": {"wavelength_nm": 480, "reflectance_percent": 4}, "interband_ε2": {"0.5 eV": 3.1, "0.75 eV": 0.73, "1 eV": 1.2, "1.25 eV": 0.4, "1.5 eV": 0.67, "2 eV": 0.58, "3 eV": 0.38, "5 eV": 1.1}, "colour_CIELAB": {"L*": 40, "a*": 29, "b*": 26, "C*": 39}, "sunlight_absorbed_by_an_opaque_piece_percent": 58, "daylight_through_a_10_nm_film_percent": 90, "width_of_hyperbolic_range_eV": 0.73, "absorption_of_a_small_sphere_in_water_um2_per_um3": {"400 to 700 nm": 7.5, "700 to 1350 nm": 37}, "mean_interband_ε2_from_800_to_2500_nm": 0.92}, "ground_state": {"method": "r²SCAN", "program": "dft", "energy_above_hull_meV_per_atom": 78, "magnetic_order": "none"}, "notes_on_the_results": {"notes": ["The free electrons' plasma energy is 3.55 eV (4.1 along b, 3.8 at 4° from a and 2.6 nearly perpendicular to the ab plane). The plasmon is given for light polarised in the direction in which the crystal conducts best. With the transitions between bands, the lowest plasmon lies at 2.11 eV, where that polarisation's ε₁ rises through zero and ε₂, with the free electrons' part, is 0.38.", "Up to 8 eV, the mean ε₂ of the transitions between bands has local peaks of 1.7 at 0.9 eV, 0.98 at 1.6 eV and 1.2 at 2.3 eV. For light polarised in the direction in which the crystal conducts best, the ε₂ of the transitions between bands is already over 1 at 0.3 eV, the lowest energy that is looked at, so no onset is given. But it falls under 1 higher up. Counting only energies below 5 eV, it stays there longest from 0.71 eV, and that stretch ends at 4.91 eV. It stays under 1 from the plasmon up to 4.91 eV, which is a clear window of 2.80 eV.", "At 633 nm, by axis, ε is −0.65 + 0.51i along b, −0.35 + 0.71i nearly perpendicular to the bc plane and 3.0 + 1.1i at 8° from c. Depending on the polarisation, the reflectance runs from 9 to 51%, a contrast of 42 points.", "Between 0.5 and 5 eV, a small sphere of it in water absorbs with its most prominent peak at 1.53 eV, where its cross-section for each volume is 136 μm² per μm³ and ε is −3.5 + 0.49i for the polarisation that absorbs most. The sphere's plasmon needs ε₁ near −3.5 and a small ε₂.", "From 1.26 eV to 1.99 eV the crystal is hyperbolic: ε₁ is negative for one polarisation and positive for another, and in both larger in size than ε₂. The loss matters least at 1.40 eV, where ε is −5.0 + 0.63i along b and 2.1 + 0.59i nearly perpendicular to the ab plane. Its lower end is set by the positive ε₁, and just beyond it ε is 0.53 + 0.62i nearly perpendicular to the ab plane. Its upper end is set by the negative ε₁, and just beyond it ε is −0.47 + 0.47i along b."]}, "run_times": {"this_property": ["r²SCAN single point with independent-particle optics (8 atoms, 420 k-points, 210-point k-mesh for the optics, 97 bands, k·p interpolation between the k-points): 85 s on 4 vCPUs (Intel Xeon)."]}}